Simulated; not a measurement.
{"formula": "SrAu2ZnSn", "space_group": "I-4m2", "property": "surface energy and work function", "of": {"face": "(1 0 1)", "terminations": ["half a plane of Sr, with Zn at 1.04 Å beneath it as cut", "half a plane of Sr, with Sn at 1.04 Å beneath it as cut"]}, "method": {"name": "r²SCAN on a slab", "program": "dft", "known_error": "In our r²SCAN tests, work functions were 0.2 eV too low on average and up to 0.7 (37 faces of 16 crystals), and five elements' mean surface energies within 21% of measurement; compounds' are untested."}, "notes": ["The surface stress is rough: in our test on one face of a metal, it went from 0.8 to 1.9 N/m with the mesh and the thickness.", "The cut leaves half of one plane on each side, and a face that ends in a whole plane can have very different values.", "The cut breaks 14.3 Sr–Au (3.42 Å), 7.2 Sr–Sn (3.69 Å), 7.2 Sr–Zn (3.69 Å), 7.2 Zn–Sn (3.13 Å), 3.6 Au–Sn (2.72 Å) and 3.6 Au–Zn (2.72 Å) bonds per nm², for the two new faces together.", "The slab's two sides differ, so its energy and stress are their means, and any pair of numbers is in the order of the terminations.", "The slab is bare and stoichiometric. A learned potential (PET-OMat) chose its cut and starting positions, from which r²SCAN relaxed it, with its middle held. A reconstruction may have been missed, and no other thickness was tried.", "The values leave out spin–orbit coupling."], "structure": {"cell": {"a": 4.431, "c": 11.805}, "sites": [["Sr", "2a", 0, 0, 0], ["Au", "4e", 0, 0, 0.3835], ["Zn", "2c", 0, 0.5, 0.25], ["Sn", "2d", 0, 0.5, 0.75]], "relaxed_in": "r²SCAN", "starting_structure": "a calculated one from the Alexandria database", "slab": {"atoms": 40, "thickness_A": 16.6, "surface_cell": {"a": 6.68, "b": 8.86, "gamma": 70.6}}}, "values": {"mean_surface_energy_J_per_m2": 0.84, "work_function_eV": [2.71, 3.05], "mean_tensile_surface_stress_averaged_over_directions_N_per_m": 0.4, "outer_atoms_move_out_from_slab_middle_A": [{"Sr": -0.38}, {"Sr": -0.34}]}, "ground_state": {"method": "r²SCAN", "program": "dft", "energy_above_hull_meV_per_atom": 39, "magnetic_order": "none"}, "notes_on_the_results": {"notes": ["Another cut of this face gives 0.81 J/m², as the mean of its two sides."]}, "run_times": {"this_property": ["The learned potential PET-OMat, first guess at the structure, which DFT may not use (5 atoms): 6 s on 4 vCPUs (AMD EPYC).", "The learned potential PET-OMat, screening and relaxations of candidate slabs, 3 runs (at most 112 atoms): from 27 s (1 face) to 3.2 min (13 faces) on 16 vCPUs (AMD EPYC), summing to 4.1 min.", "r²SCAN relaxation in a fixed cell, 5 runs (cell with vacuum): from 34 s (15 atoms, 81 k-points, 4 steps) to 4.4 min (40 atoms, 30 k-points, 6 steps) on 16 vCPUs, summing to 10 min.", "r²SCAN single point, 7 runs: from 40 s (15 atoms, 169 k-points, cell with vacuum) to 3.7 min (40 atoms, 63 k-points, cell with vacuum) on 16 vCPUs (Intel Xeon), summing to 13 min.", "r²SCAN single point, 3 runs (5 atoms): from 92 s (1,859 k-points) to 3.0 min (1,944 k-points) on 4 vCPUs (Intel Xeon), summing to 6.7 min.", "Together these used 7.8 vCPU-hours.", "These runs were for 5 cuts of its faces together."]}}